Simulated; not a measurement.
{"material": "amorphous P₀.₇Sc₀.₃O₂.₂ on InGaP₂", "family": "amorphous insulators on silicon, germanium and other cubic channels", "design": {"channel": "InGaP2", "host": "P", "guest": "Sc", "share": 0.3, "nitrogen": 0}, "what": "one cell of amorphous P₀.₇Sc₀.₃O₂.₂", "formula": "Sc10O75P24", "method": "Quenched from the melt with the learned potential PET-MAD, which also gave the vibrations, and relaxed with its cell in r²SCAN (our DFT code). The gap with vibrations is from one snapshot, so its difference from the gap at rest is noisy. A gap is at Γ. It passes over one filled level for every 20 anions, and up to as many empty ones that are spread over fewer than ten atoms. The optical permittivity is from r²SCAN in VASP.", "check_against_measurements": {"summary": "This method failed its check, against internal photoemission from one group on 12 channels and photoemission from seven groups on silicon. Between channels, a change in the insulator's conduction edge over the channel's valence edge was 0.68 eV off (root mean square), where 0.5 was allowed and predicting no change gives 0.70. A change of insulator was 0.69 eV off for electrons, against 0.64, and 0.87 for holes, against 0.92. Without silica, both were about twice as far off as predicting no change. Against internal photoemission, the conduction edges of insulators other than silica lay 0.5 eV too low on silicon, on average, and 0.5 eV too high on germanium. Barriers for holes were 0.7 eV too high on average, and Al₂O₃'s and HfO₂'s on silicon 0.9 to 2.3 eV too high. Nine of the alloy channels weren't compared, SiGe among them. The channel's gap, which the barrier for electrons subtracts, is unchecked, as are the density, the permittivity and the bonds.", "properties": {}}, "caveats": ["By our own rule, a cell is partly crystallised if its cations' strongest Bragg peak is over half a perfect crystal's. Glassy ones have 0.15 to 0.4 of it, and some lie between.", "The hybrid's gaps of these glasses can miss those of real films by about 2 eV either way. Silica's is 9.9 eV against a measured 8.9 (Afanas'ev and Stesmans, 2000)."], "quench_ps": 14.1, "partly_crystallised": false, "density_g_cm3": 2.378, "optical_permittivity_zz": 2.361, "gap_ev": {"r2scan": 5.245, "hse06": 6.707, "dielectric_dependent_pbe0": 9.53, "dielectric_dependent_pbe0_with_vibrations": 9.248}, "cations": {"P": {"anions_around": 4.0, "median_bond_angstrom": 1.515}, "Sc": {"anions_around": 5.7, "median_bond_angstrom": 2.091}}, "largest_force_left_ev_angstrom": 0.054, "structure_from_learned_potential": {"lattice_angstrom": [[11.844, 0.0, 0.0], [0.0, 11.844, 0.0], [0.0, 0.0, 11.844]], "sites_fractional": [["O", 0.9966, 0.3932, 0.0768], ["O", 0.5586, 0.0173, 0.4849], ["O", 0.7266, 0.7816, 0.0337], ["O", 0.2079, 0.8235, 0.0688], ["O", 0.544, 0.6825, 0.1167], ["O", 0.6945, 0.6674, 0.7369], ["O", 0.4041, 0.3252, 0.1988], ["O", 0.8863, 0.13, 0.7353], ["P", 0.5642, 0.1489, 0.8008], ["O", 0.6329, 0.0805, 0.2427], ["P", 0.4756, 0.6207, 0.0093], ["O", 0.7448, 0.0906, 0.0616], ["O", 0.3754, 0.1045, 0.5485], ["Sc", 0.9531, 0.6186, 0.8882], ["Sc", 0.611, 0.371, 0.6402], ["O", 0.7488, 0.269, 0.6542], ["P", 0.4811, 0.9818, 0.9508], ["O", 0.897, 0.9745, 0.9203], ["O", 0.996, 0.8934, 0.7555], ["O", 0.6719, 0.1062, 0.8465], ["P", 0.1265, 0.8182, 0.354], ["P", 0.4411, 0.6926, 0.3678], ["P", 0.3234, 0.2826, 0.2851], ["O", 0.1455, 0.723, 0.2717], ["O", 0.8221, 0.9594, 0.355], ["O", 0.0507, 0.2106, 0.1683], ["P", 0.8778, 0.8892, 0.8278], ["O", 0.4613, 0.5944, 0.4557], ["O", 0.5692, 0.7116, 0.3201], ["O", 0.8271, 0.423, 0.412], ["P", 0.3725, 0.2362, 0.52], ["O", 0.2944, 0.5058, 0.5474], ["O", 0.8281, 0.2145, 0.3656], ["O", 0.8374, 0.8206, 0.2091], ["Sc", 0.2487, 0.672, 0.1451], ["O", 0.0218, 0.1146, 0.3881], ["P", 0.8107, 0.7313, 0.1137], ["O", 0.1626, 0.7898, 0.4733], ["O", 0.7, 0.461, 0.7976], ["P", 0.4801, 0.0268, 0.5839], ["O", 0.246, 0.377, 0.3296], ["O", 0.0088, 0.3226, 0.3761], ["O", 0.5807, 0.5145, 0.2458], ["Sc", 0.7005, 0.0635, 0.4007], ["P", 0.404, 0.5675, 0.5784], ["P", 0.9097, 0.9057, 0.2796], ["P", 0.7528, 0.4205, 0.9192], ["O", 0.542, 0.8937, 0.8862], ["O", 0.0935, 0.7308, 0.8526], ["O", 0.5387, 0.0101, 0.0649], ["Sc", 0.1805, 0.4133, 0.4762], ["O", 0.4031, 0.7969, 0.4266], ["P", 0.1127, 0.8429, 0.7993], ["Sc", 0.6726, 0.7741, 0.864], ["O", 0.7101, 0.3401, 0.2438], ["O", 0.7371, 0.6475, 0.1976], ["O", 0.7788, 0.0862, 0.5513], ["O", 0.163, 0.3249, 0.0142], ["O", 0.3627, 0.6804, 0.0153], ["O", 0.8372, 0.5119, 0.9468], ["O", 0.6602, 0.4215, 0.0054], ["O", 0.9904, 0.2005, 0.9646], ["P", 0.6077, 0.6327, 0.2177], ["P", 0.0441, 0.2666, 0.0561], ["O", 0.1927, 0.0359, 0.0729], ["O", 0.0864, 0.5091, 0.9195], ["O", 0.5457, 0.2716, 0.786], ["O", 0.2509, 0.2701, 0.54], ["O", 0.4035, 0.2472, 0.3919], ["O", 0.5495, 0.6535, 0.9116], ["O", 0.9149, 0.6773, 0.0715], ["P", 0.2247, 0.9325, 0.009], ["Sc", 0.5572, 0.3794, 0.1309], ["O", 0.3701, 0.6525, 0.2707], ["O", 0.9641, 0.5145, 0.2743], ["O", 0.8814, 0.5664, 0.7354], ["O", 0.0238, 0.4923, 0.4825], ["O", 0.1601, 0.9326, 0.8919], ["O", 0.545, 0.0868, 0.6817], ["O", 0.9893, 0.8342, 0.3598], ["Sc", 0.8347, 0.1371, 0.9095], ["O", 0.1952, 0.8513, 0.7042], ["O", 0.6546, 0.3068, 0.4509], ["P", 0.9518, 0.2116, 0.4217], ["O", 0.1753, 0.5206, 0.1125], ["Sc", 0.1263, 0.0712, 0.2335], ["O", 0.8008, 0.305, 0.9005], ["O", 0.4634, 0.2914, 0.5844], ["O", 0.4251, 0.9222, 0.6264], ["O", 0.2602, 0.1752, 0.2601], ["O", 0.7196, 0.5047, 0.6016], ["P", 0.7421, 0.3303, 0.3639], ["P", 0.9554, 0.4549, 0.3807], ["Sc", 0.2992, 0.816, 0.5735], ["P", 0.6318, 0.1072, 0.1163], ["O", 0.934, 0.2287, 0.5507], ["P", 0.1108, 0.4512, 0.0285], ["O", 0.4885, 0.5015, 0.6429], ["O", 0.8683, 0.7663, 0.8692], ["O", 0.1771, 0.93, 0.3168], ["O", 0.572, 0.2145, 0.0857], ["O", 0.7686, 0.9035, 0.7638], ["O", 0.3568, 0.9439, 0.9743], ["P", 0.7558, 0.5576, 0.7121], ["O", 0.9773, 0.9785, 0.2029], ["O", 0.4621, 0.4984, 0.0415], ["P", 0.8284, 0.1728, 0.632], ["O", 0.4645, 0.0941, 0.8788], ["O", 0.3717, 0.6789, 0.6319]]}, "structure_after_r2scan": {"lattice_angstrom": [[11.325, -0.186, 0.003], [-0.186, 12.304, 0.027], [0.003, 0.027, 11.992]], "sites_fractional": [["O", 0.9839, 0.3895, 0.079], ["O", 0.5372, 0.0335, 0.4765], ["O", 0.7217, 0.7787, 0.0389], ["O", 0.2029, 0.8197, 0.0711], ["O", 0.5433, 0.6673, 0.1293], ["O", 0.6867, 0.662, 0.7428], ["O", 0.4358, 0.33, 0.2433], ["O", 0.8851, 0.1491, 0.7193], ["P", 0.563, 0.1432, 0.7938], ["O", 0.6402, 0.0784, 0.2256], ["P", 0.4711, 0.6097, 0.0235], ["O", 0.7554, 0.1228, 0.0501], ["O", 0.3691, 0.1164, 0.5846], ["Sc", 0.9506, 0.6305, 0.8982], ["Sc", 0.6053, 0.3764, 0.6567], ["O", 0.7423, 0.275, 0.6275], ["P", 0.4868, 0.9761, 0.9429], ["O", 0.8928, 0.9862, 0.9019], ["O", 0.998, 0.8893, 0.7533], ["O", 0.6768, 0.1158, 0.8442], ["P", 0.1292, 0.8408, 0.3565], ["P", 0.4419, 0.6761, 0.3771], ["P", 0.3298, 0.2796, 0.2983], ["O", 0.1451, 0.7426, 0.2834], ["O", 0.8039, 0.9576, 0.3526], ["O", 0.046, 0.2117, 0.161], ["P", 0.8734, 0.8927, 0.8225], ["O", 0.4576, 0.5826, 0.4661], ["O", 0.5758, 0.6883, 0.3296], ["O", 0.8126, 0.3925, 0.4052], ["P", 0.3694, 0.235, 0.5305], ["O", 0.2744, 0.5132, 0.5582], ["O", 0.8498, 0.2029, 0.3372], ["O", 0.8462, 0.8286, 0.2036], ["Sc", 0.2367, 0.6754, 0.16], ["O", 0.0538, 0.1315, 0.384], ["P", 0.8138, 0.7381, 0.1167], ["O", 0.166, 0.8203, 0.4759], ["O", 0.6977, 0.4616, 0.7971], ["P", 0.4748, 0.0339, 0.586], ["O", 0.2536, 0.3668, 0.3508], ["O", 0.017, 0.3312, 0.3666], ["O", 0.6025, 0.5025, 0.2438], ["Sc", 0.6868, 0.074, 0.3905], ["P", 0.3951, 0.5644, 0.5881], ["P", 0.9024, 0.9178, 0.282], ["P", 0.7571, 0.419, 0.9143], ["O", 0.5431, 0.8884, 0.8799], ["O", 0.0949, 0.7311, 0.8509], ["O", 0.5577, 0.0107, 0.0465], ["Sc", 0.1711, 0.4059, 0.4887], ["O", 0.412, 0.7795, 0.4334], ["P", 0.1163, 0.8403, 0.7994], ["Sc", 0.6678, 0.767, 0.8681], ["O", 0.7296, 0.3295, 0.2144], ["O", 0.748, 0.654, 0.2035], ["O", 0.7766, 0.0936, 0.5386], ["O", 0.168, 0.3472, 0.0286], ["O", 0.3525, 0.6624, 0.0328], ["O", 0.83, 0.5174, 0.9517], ["O", 0.656, 0.3971, 0.9917], ["O", 0.0085, 0.2128, 0.9553], ["P", 0.6164, 0.6204, 0.2246], ["P", 0.0469, 0.2748, 0.0555], ["O", 0.1915, 0.0262, 0.0701], ["O", 0.0832, 0.5232, 0.9404], ["O", 0.5322, 0.2585, 0.777], ["O", 0.2516, 0.2798, 0.5627], ["O", 0.3736, 0.2077, 0.4038], ["O", 0.544, 0.6483, 0.9252], ["O", 0.9211, 0.6874, 0.0714], ["P", 0.2232, 0.9248, 0.0117], ["Sc", 0.5626, 0.3713, 0.1293], ["O", 0.3631, 0.6398, 0.2829], ["O", 0.9479, 0.5183, 0.2885], ["O", 0.8841, 0.577, 0.7429], ["O", 0.0039, 0.4783, 0.4939], ["O", 0.1605, 0.9253, 0.8938], ["O", 0.5606, 0.0803, 0.6776], ["O", 0.9875, 0.8556, 0.3632], ["Sc", 0.847, 0.1505, 0.8956], ["O", 0.2052, 0.8481, 0.7083], ["O", 0.652, 0.2447, 0.3969], ["P", 0.9684, 0.216, 0.4069], ["O", 0.1554, 0.5269, 0.1383], ["Sc", 0.1325, 0.079, 0.2239], ["O", 0.8208, 0.3182, 0.8837], ["O", 0.4793, 0.2969, 0.5602], ["O", 0.4217, 0.9283, 0.6242], ["O", 0.265, 0.1944, 0.2314], ["O", 0.7186, 0.5084, 0.6064], ["P", 0.7488, 0.3, 0.332], ["P", 0.9429, 0.4483, 0.3858], ["Sc", 0.3067, 0.8099, 0.5761], ["P", 0.636, 0.1154, 0.1047], ["O", 0.9388, 0.2327, 0.5322], ["P", 0.1014, 0.461, 0.0455], ["O", 0.4739, 0.4937, 0.6538], ["O", 0.8645, 0.7775, 0.8764], ["O", 0.1849, 0.9447, 0.3093], ["O", 0.5562, 0.2088, 0.084], ["O", 0.7619, 0.8951, 0.7554], ["O", 0.3618, 0.9362, 0.9816], ["P", 0.7543, 0.5613, 0.7154], ["O", 0.9698, 0.9971, 0.2107], ["O", 0.4625, 0.4903, 0.0501], ["P", 0.8259, 0.1824, 0.6136], ["O", 0.4613, 0.0791, 0.8663], ["O", 0.3757, 0.6752, 0.6374]]}, "run_times": ["r²SCAN and HSE06 on the channel's crystal in our DFT code (8 atoms): 85 s on 16 vCPUs (Intel Xeon).", "melt, quench and vibrations of the glass with PET-MAD, 6 runs (109 atoms): 4,209 to 4,578 s each on 4 vCPUs (AMD EPYC).", "r²SCAN relaxation of the glass in our DFT code, 5 runs (109 atoms): 296 to 672 s each on 16 vCPUs (AMD EPYC, Intel Xeon).", "levels of the glass in our DFT code, once with HSE06 and twice with dielectric-dependent PBE0, 5 runs (109 atoms): 243 to 1,082 s each on 16 vCPUs (AMD EPYC, Intel Xeon).", "r²SCAN relaxation of the glass in our DFT code, with no result: 1,463 s on 16 vCPUs (AMD EPYC).", "melt and quench of the insulator on the channel with PET-MAD, 10 runs (241 atoms): 596 to 1,929 s each on 16 vCPUs (AMD EPYC, Intel Xeon).", "r²SCAN relaxation of the stack in our DFT code, 10 runs (241 atoms): 259 to 585 s each on 16 vCPUs (AMD EPYC, Intel Xeon)."]}